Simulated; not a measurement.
{"series": "Reduction of M(IV) with only water's ligands, at a net charge of +2, to M(II), with no proton", "what_changes": "the element M", "about": "These values are gathered from the members' own records, and the series may have further members that aren't given here. A pair of members is compared in the methods that have both. The methods disagree on it if two put it in opposite orders, each by more than any stated margin, and it's otherwise too close to tell if one is within that margin. Signs are counted likewise. A percentage is null where the mean size is within the margin. Agreement between methods doesn't show that they're right.", "quantities": [{"quantity": "standard potential against the hydrogen electrode, in V, with 12 outer waters", "methods_and_checks": ["Single points in def2-TZVPD and SMD water, with any CCSD(T) in a local approximation (DLPNO) and near its basis limit, on B3LYP-D4's structures and vibrations of the lowest forms that a learned potential proposed, at 25 °C. Any CCSD(T) has ωB97M-V's outer waters. All methods share their arrangements, which scatter by about 6 kJ/mol a solute, so small differences between members may be chance. Against 76 potentials that were measured, or follow from measured constants, ωB97M-V's values with 12 outer waters were 0.20 V off on average (34% of their mean size), with a mean error of +0.12. The other methods' average misses were: PBE0-D3(BJ) 0.19, r²SCAN-D4 0.31, CCSD(T) 0.08 (on 12). Between like-charged cases that differ only in the ion or the ligand, the 104 changes were off by 35% of their measured mean size, and 96% of the 83 of 0.2 V or more had the right sign. Within one oxidation state, the 46 changes were off by 14% of their measured mean size, and 100% of the 35 of 0.2 V or more had the right sign. The check of ωB97M-V, whose marks were 0.3 V, 50% and 85%, was passed."], "members": [{"member": "Pd", "note": "[Pd(OH)₂(H₂O)₄]²⁺ + 2 e⁻ ⇌ [Pd(OH)₂(H₂O)₂] + 2 H₂O. Its record lists a doubt.", "ωB97M-V": 1.5, "PBE0-D3(BJ)": 1.48, "r²SCAN-D4": 1.06, "CCSD(T)": 1.4}, {"member": "Sn", "note": "[Sn(OH)₂(H₂O)₄]²⁺ + 2 e⁻ ⇌ [Sn(OH)₂(H₂O)] + 3 H₂O.", "ωB97M-V": -0.07, "PBE0-D3(BJ)": 0.09, "r²SCAN-D4": -0.06, "CCSD(T)": -0.08}, {"member": "Pt", "note": "[Pt(OH)₂(H₂O)₄]²⁺ + 2 e⁻ ⇌ [Pt(OH)₂(H₂O)₂] + 2 H₂O.", "ωB97M-V": 0.83, "PBE0-D3(BJ)": 0.88, "r²SCAN-D4": 0.63, "CCSD(T)": 0.83}], "agreement": {"margin": 0.05, "all methods": {"on_each_member's_sign": {"agree": 2, "disagree": 1}, "on_each_pair's_order": {"agree": 3, "disagree": 0}}, "PBE0-D3(BJ) against ωB97M-V": {"on_each_member's_sign": {"agree": 2, "disagree": 1}, "on_each_pair's_order": {"agree": 3, "disagree": 0}, "mean_difference": 0.0633, "mean_absolute_difference_as_percent_of_the_mean_size": 9.6, "mean_absolute_difference_in_changes_between_members_as_percent_of_their_mean_size": 11.5}, "r²SCAN-D4 against ωB97M-V": {"on_each_member's_sign": {"agree": 3, "disagree": 0}, "on_each_pair's_order": {"agree": 3, "disagree": 0}, "mean_difference": -0.21, "mean_absolute_difference_as_percent_of_the_mean_size": 27.1, "mean_absolute_difference_in_changes_between_members_as_percent_of_their_mean_size": 28.7}, "CCSD(T) against ωB97M-V": {"on_each_member's_sign": {"agree": 3, "disagree": 0}, "on_each_pair's_order": {"agree": 3, "disagree": 0}, "mean_difference": -0.0367, "mean_absolute_difference_as_percent_of_the_mean_size": 4.6, "mean_absolute_difference_in_changes_between_members_as_percent_of_their_mean_size": 6.4}}}, {"quantity": "standard potential against the hydrogen electrode, in V, with no outer waters", "methods_and_checks": ["Single points in def2-TZVPD and SMD water, with any CCSD(T) in a local approximation (DLPNO) and near its basis limit, on B3LYP-D4's structures and vibrations of the lowest forms that a learned potential proposed, at 25 °C. Each species' form was chosen by ωB97M-V, allowing for outer waters, and so needn't be its lowest without them, or in another method. Against 76 potentials that were measured, or follow from measured constants, ωB97M-V's values with no outer waters were 0.47 V off on average (83% of their mean size), with a mean error of +0.43. The other methods' average misses were: PBE0-D3(BJ) 0.36, r²SCAN-D4 0.27, LC-ωPBE-D3(BJ) 0.44, CCSD(T) 0.29 (on 12). Between like-charged cases that differ only in the ion or the ligand, the 104 changes were off by 29% of their measured mean size, and 99% of the 83 of 0.2 V or more had the right sign. Within one oxidation state, the 46 changes were off by 18% of their measured mean size, and 100% of the 35 of 0.2 V or more had the right sign. The check of ωB97M-V, whose marks were 0.3 V, 50% and 85%, was missed."], "members": [{"member": "Pd", "note": "[Pd(OH)₂(H₂O)₄]²⁺ + 2 e⁻ ⇌ [Pd(OH)₂(H₂O)₂] + 2 H₂O. Its record lists a doubt.", "ωB97M-V": 1.92, "PBE0-D3(BJ)": 1.68, "r²SCAN-D4": 1.33, "LC-ωPBE-D3(BJ)": 1.82, "CCSD(T)": 1.73}, {"member": "Sn", "note": "[Sn(OH)₂(H₂O)₄]²⁺ + 2 e⁻ ⇌ [Sn(OH)₂(H₂O)] + 3 H₂O.", "ωB97M-V": 0.56, "PBE0-D3(BJ)": 0.48, "r²SCAN-D4": 0.38, "LC-ωPBE-D3(BJ)": 0.33, "CCSD(T)": 0.45}, {"member": "Pt", "note": "[Pt(OH)₂(H₂O)₄]²⁺ + 2 e⁻ ⇌ [Pt(OH)₂(H₂O)₂] + 2 H₂O.", "ωB97M-V": 1.31, "PBE0-D3(BJ)": 1.13, "r²SCAN-D4": 0.94, "LC-ωPBE-D3(BJ)": 1.13, "CCSD(T)": 1.21}], "agreement": {"margin": 0.05, "all methods": {"on_each_member's_sign": {"agree": 3, "disagree": 0}, "on_each_pair's_order": {"agree": 3, "disagree": 0}}, "PBE0-D3(BJ) against ωB97M-V": {"on_each_member's_sign": {"agree": 3, "disagree": 0}, "on_each_pair's_order": {"agree": 3, "disagree": 0}, "mean_difference": -0.167, "mean_absolute_difference_as_percent_of_the_mean_size": 13.2, "mean_absolute_difference_in_changes_between_members_as_percent_of_their_mean_size": 11.8}, "r²SCAN-D4 against ωB97M-V": {"on_each_member's_sign": {"agree": 3, "disagree": 0}, "on_each_pair's_order": {"agree": 3, "disagree": 0}, "mean_difference": -0.38, "mean_absolute_difference_as_percent_of_the_mean_size": 30.1, "mean_absolute_difference_in_changes_between_members_as_percent_of_their_mean_size": 30.1}, "LC-ωPBE-D3(BJ) against ωB97M-V": {"on_each_member's_sign": {"agree": 3, "disagree": 0}, "on_each_pair's_order": {"agree": 3, "disagree": 0}, "mean_difference": -0.17, "mean_absolute_difference_as_percent_of_the_mean_size": 13.5, "mean_absolute_difference_in_changes_between_members_as_percent_of_their_mean_size": 9.6}, "CCSD(T) against ωB97M-V": {"on_each_member's_sign": {"agree": 3, "disagree": 0}, "on_each_pair's_order": {"agree": 3, "disagree": 0}, "mean_difference": -0.133, "mean_absolute_difference_as_percent_of_the_mean_size": 10.6, "mean_absolute_difference_in_changes_between_members_as_percent_of_their_mean_size": 6.6}}}]}